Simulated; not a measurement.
{"formula": "Hf4AuSb", "space_group": "C2/m", "property": "plasma frequency and Fermi velocity", "method": {"name": "r²SCAN", "program": "The DFT code and BoltzTraP2 26.3.1", "known_error": "In our tests on 28 metals, its plasma frequencies missed the measured ones by 13% in the median and were mostly too high, most of all in the magnets Fe and FeSn, at 1.7 and 2.6 times the measured."}, "notes": ["BoltzTraP2 interpolated the bands from 456 irreducible k-points. The sums over the Fermi surface are at 300 K, without spin–orbit coupling. The plasma frequency is Drude's, unscreened. All electrons are taken to have one mean free path λ, which isn't calculated. Correlations that make electrons heavier are left out."], "values": {"plasma_frequency_eV": 3.59, "rms_fermi_velocity_1e5_m_per_s": 4.53, "resistivity_times_mean_free_path_1e-16_ohm_m2": 18.7, "lowest_plasma_frequency_eV": 2.66, "highest_plasma_frequency_eV": 4.28, "resistivity_times_mean_free_path_along_best_axis_1e-16_ohm_m2": 13.6, "resistivity_times_mean_free_path_along_worst_axis_1e-16_ohm_m2": 32.5}, "structure": {"cell": {"a": 4.987, "b": 10.207, "c": 4.956, "beta": 93.47}, "sites": [["Hf", "4g", 0, 0.3361, 0], ["Hf", "4h", 0, 0.1625, 0.5], ["Au", "2a", 0, 0, 0], ["Sb", "2d", 0, 0.5, 0.5]], "relaxed_in": "r²SCAN", "starting_structure": "a calculated one from the Alexandria database"}, "ground_state": {"method": "r²SCAN", "program": "dft", "energy_above_hull_meV_per_atom": 96, "magnetic_order": "none"}, "notes_on_the_results": {"notes": ["The plasma frequency is 4.28 eV at 5° from [101], 3.64 at 6° from [10−1] and 2.66 along b, with a root mean square of 3.59. On their own k-mesh, these sums have 0.51 states per eV and atom at the Fermi level.", "The resistivity times λ is 13.6 × 10⁻¹⁶ Ω m² at 8° from [101], 17.6 at 8° from [10−1] and 32.5 along b, with a harmonic mean of 18.7."]}, "run_times": {"this_property": ["r²SCAN single point with band energies, 3 runs (6 atoms, 384 k-points): from 15 s (bands at 179 k-points) to 23 s (bands at 320 k-points) on 16 vCPUs (Intel Xeon), summing to 59 s.", "BoltzTraP2, band interpolation and Boltzmann transport, 2 runs (6 atoms, 4 bands): 3 s (179 irreducible k-points) and 4 s (456 irreducible k-points) on 4 vCPUs (AMD EPYC).", "Together these used 16 vCPU-minutes."]}}